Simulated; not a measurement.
{"formula": "C4H18Cl6Hg3N2O2S2", "space_group": "P-1", "property": "spin–orbit splittings at the band edges", "method": {"name": "r²SCAN with spin–orbit coupling", "program": "dft", "known_error": "In our tests on 11 semiconductors with no atom heavier than tellurium, r²SCAN's split-off energies were typically 5% under the measured ones (in Carrier and Wei, arXiv:cond-mat/0403409), while its gaps are usually too narrow, and its spin splittings have had only one test against measurement (Sakano et al., arXiv:1205.3005)."}, "notes": ["The bands, and so the gap, were made self-consistent with spin–orbit coupling, with no atom moved.", "The crystal has an inversion, which with time reversal keeps every level twofold, so no band's spins are split.", "Coordinates of k are in the reciprocal axes of the conventional cell.", "The remaining notes are on the crystal's structure and ground state.", "The gap in r²SCAN+rVV10 is typically 20 to 30% too narrow, by our tests."], "values": {"r²SCAN_gap_without_the_coupling_eV": 3.23, "r²SCAN_gap_with_the_coupling_eV": 3.21, "valence_top_at": "zone-boundary point k = (0, 0, 0.5)", "conduction_bottom_at": "Γ", "valence_spin_splitting_meV": 0, "valence_spin_splitting_coefficient_α_eV_Å": 0, "conduction_spin_splitting_meV": 0, "conduction_spin_splitting_coefficient_α_eV_Å": 0}, "structure": {"cell": {"a": 6.81, "b": 8.608, "c": 8.865, "alpha": 110.48, "beta": 102.06, "gamma": 99.38}, "sites": [["N", "2i", 0.1586, 0.6995, 0.462], ["H", "2i", -0.009, 0.6675, 0.1094], ["H", "2i", 0.0222, 0.668, 0.4928], ["H", "2i", 0.1305, 0.9387, 0.4697], ["H", "2i", 0.1701, 0.3378, 0.7591], ["H", "2i", 0.1865, 0.5883, 0.3883], ["H", "2i", 0.2714, 0.3005, 0.3974], ["H", "2i", 0.2871, 0.8487, 0.3459], ["H", "2i", 0.2822, 0.7547, 0.5704], ["H", "2i", 0.3453, 0.4162, 0.5861], ["Hg", "1a", 0, 0, 0], ["Hg", "2i", 0.5024, 0.2509, 0.0009], ["C", "2i", 0.045, 0.2563, 0.7778], ["C", "2i", 0.1431, 0.8206, 0.3773], ["O", "2i", 0.2314, 0.3844, 0.4843], ["S", "2i", 0.1571, 0.0879, 0.811], ["Cl", "2i", 0.1348, 0.6812, 0.849], ["Cl", "2i", 0.4098, 0.1058, 0.2443], ["Cl", "2i", 0.4135, 0.5477, 0.1905]], "relaxed_in": "r²SCAN+rVV10", "starting_structure": "a measured one from the Crystallography Open Database"}, "ground_state": {"method": "r²SCAN+rVV10", "program": "dft", "energy_above_hull_meV_per_atom": 63, "magnetic_order": "none"}, "notes_on_the_results": {"notes": ["Without the coupling, neither edge is a threefold level that lies clear of the other bands, so no split-off energy is given."]}, "run_times": {"this_property": ["r²SCAN single point, 2 runs (37 atoms): 14 s (36 k-points) and 19 s (96 k-points) on 16 vCPUs (AMD EPYC).", "r²SCAN single point with band energies, 2 runs (37 atoms, 36 k-points): 12 s (bands at 38 k-points) and 19 s (bands at 92 k-points) on 16 vCPUs (AMD EPYC).", "r²SCAN+SOC single point with band energies (37 atoms, 36 k-points, with a search for the band edges over many further k-points): 36 s on 16 vCPUs (AMD EPYC).", "Together these used 27 vCPU-minutes."]}}